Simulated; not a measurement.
{"formula": "Na5CuF8", "space_group": "Cmmm", "property": "orbital make-up of the electronic states", "method": {"name": "r²SCAN, with Löwdin's projections of the states", "program": "our DFT code", "known_error": "In our tests on 61 crystals, our DFT code and VASP agreed within 0.05 eV on a centre and 1 point on a share nine times in ten, but another choice of orbitals often changes a share by 10 to 60% of itself, and typically moves a centre by 0.1 eV, or by 0.3 for an early metal's d and 0.7 for a metal's p."}, "notes": ["Our DFT code projects the states on free atoms' orbitals, made orthogonal by Löwdin's method, and our own script averages over energy, so counts and shares are approximate.", "A shell's centre is the mean energy of the middle 80% of its filled states, over all its element's atoms, and its marks are the means around their 10% and 90% points. Its count includes its share of the bonds, so a formally empty shell has one too.", "What a shell has below the lowest energy that is counted, as in the 2s bands of N, O and F, is left out, so its count can be short.", "Energies are from the valence-band top, and states are counted down to −12 eV. A shell may have gaps between its marks, so its centre is a mean and needn't be a level. Weight in a distant band can pull a mark far out, and the centre too.", "The shares of the highest filled and the lowest empty state are means over any states that are degenerate with them. Those within 0.3 eV can differ, since a flatter band nearby can outweigh that state.", "The rest of the states lies in shells that aren't named, such as most elements' outer s, or in no orbital, as between the atoms. Most metals' empty p shells aren't projected on, so their neighbours' counts and shares take in part of that weight.", "The remaining notes are on the crystal's structure and ground state.", "r²SCAN can choose the wrong magnetic order, or give one to a crystal that really has none."], "caution": "The crystal's structure or ground state is in some doubt; see the notes after the results.", "structure": {"cell": {"a": 6.486, "b": 9.132, "c": 6.491}, "sites": [["Na", "2a", 0, 0, 0], ["Na", "8m", 0.25, 0.25, 0.2429], ["Cu", "2d", 0, 0, 0.5], ["F", "4i", 0, 0.2393, 0], ["F", "4j", 0, 0.2091, 0.5], ["F", "8o", 0.2022, 0, 0.2902]], "relaxed_in": "r²SCAN", "starting_structure": "a calculated one, made by putting other elements into a structure from the Materials Project or the Crystallography Open Database and relaxing it with the learned potential PET-OMat"}, "values": {"filled_shells": {"Cu 3d": {"electrons_per_atom": 8.7, "centre_eV": -3.16, "lower_mark_eV": -5.2, "upper_mark_eV": -0.7}, "F 2p": {"electrons_per_atom": 5.7, "centre_eV": -1.5, "lower_mark_eV": -3.5, "upper_mark_eV": -0.4}}, "shares_within_0.3_eV_of_the_valence_band_top_percent": {"F 2p": 78, "Cu 3d": 20, "the rest": 1}, "shares_within_0.3_eV_of_the_conduction_band_bottom_percent": {"Cu 3d": 56, "F 2p": 41, "the rest": 2}, "shares_of_the_highest_filled_state_percent": {"F 2p": 71, "Cu 3d": 27, "the rest": 1}, "shares_of_the_lowest_empty_state_percent": {"Cu 3d": 58, "F 2p": 39, "the rest": 3}, "other_spins_edge_below_the_valence_band_top_eV": 0.25, "other_spins_edge_above_the_conduction_band_bottom_eV": 4.81, "top_and_bottom_have_opposite_spins": true}, "ground_state": {"method": "r²SCAN", "program": "our DFT code", "energy_above_hull_meV_per_atom": 31, "magnetic_order": "ferromagnetic", "kind_of_order_is_decided_in_this_method": false}, "notes_on_the_results": {"notes": ["The remaining notes are on the crystal's structure and ground state.", "Learned potentials relaxed some other structures of this formula and put them higher, and DFT didn't calculate them, so one may still be lower.", "The magnetic order is undecided, since the lowest states are too close to rank with confidence.", "Without a U, the gap in r²SCAN of a compound with moments on an open d shell can be several times too narrow."]}, "run_times": {"this_property": ["Our DFT code, r²SCAN single point with density of states (14 atoms, 100 k-points, 1,089-point k-mesh for the density of states, spin-polarised): 24 s on 16 vCPUs (AMD EPYC)."]}}